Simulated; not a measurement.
{"formula": "AuSn4", "space_group": "I4_1/a", "property": "electron–phonon coupling and superconductivity", "method": {"name": "An attempt at harmonic phonons and their coupling to the electrons by linear response in PBEsol, with spin–orbit coupling, and then at the isotropic Eliashberg equations, with an assumed μ* of 0.13, the conventional value (arXiv:cond-mat/9604124), which we take at the phonons' root mean square energy", "program": "dft"}, "notes": ["The second relaxation has no spin–orbit coupling.", "It's in PBEsol since we don't run r²SCAN's linear response with spin–orbit coupling.", "The remaining notes are on the crystal's structure and ground state.", "r²SCAN puts grey tin, the reference for Sn, about 0.1 eV per atom too far below white tin, the metal (against the real difference in Mehl et al., arXiv:2010.07168). So a metal's formation energy can be about 0.1 eV too high for each Sn atom, as our fit to measured intermetallics also finds, with a wide scatter. That changes its energy above the hull only where elemental Sn is a competing phase."], "caution": "Some of these results are doubtful; see the notes after them.", "structure": {"origin_choice": 2, "cell": {"a": 6.309, "c": 13.118}, "sites": [["Au", "4a", 0, 0.25, 0.125], ["Sn", "16f", 0.186, 0.0258, 0.7171]], "relaxed_in": "r²SCAN", "starting_structure": "a calculated one from the Alexandria database"}, "values": {"electron_phonon_coupling_lambda": null, "superconducting_temperature_K": null}, "ground_state": {"method": "r²SCAN", "program": "dft", "energy_above_hull_meV_per_atom": 135, "magnetic_order": "none"}, "notes_on_the_results": {"notes": ["No value is given. Its phonons are real at the calculated wavevectors but come out imaginary between them, as they do in a crystal that is nearly unstable, or on a mesh that is too coarse. There were 2 runs, in which the phonons' mesh, the k-points and the Fermi surface's mesh stood for supercells of the following widths. At 13, 39 and 105 Å, some phonons came out imaginary between the calculated wavevectors, and λ was 1.39. At 17, 35 and 105 Å, some phonons came out imaginary between the calculated wavevectors, and λ was 1.32. No larger mesh was tried, by our limits on a calculation's memory and time.", "The run's numbers follow all the same. They may be far off.", "The DFT code relaxed the crystal again in PBEsol, where its volume is 3.6% smaller, its cell's proportions change by 2% and its atoms move by up to 0.12 Å. Linear response gave its harmonic phonons and their coupling to the electrons, with spin–orbit coupling, on a mesh that stands for a supercell 17 Å wide. The electrons' smearing of 0.4 eV, with which the phonons were calculated, can hide a weak charge-density wave. For the sums over the Fermi surface, the phonons and their coupling were interpolated onto a much denser mesh.", "Coupling: λ = 1.32, with 0.48 states per eV per atom at PBEsol's Fermi level. The phonons that couple have a logarithmic mean of 4.9 meV and a root mean square of 7.4 meV, so λ⟨ω²⟩ = 72 meV². That product goes inversely as the mass of the atoms that move, so it weighs light atoms most, and compares the strength of scattering only between crystals of like masses. The highest phonon is 15.5 meV.", "Phonons under 5.0 meV give half of λ. By wavevector, the 46% of the zone that couples most strongly gives half. The three lowest of the 30 branches give 36%. By the atoms that move, Au gives 0.38 and Sn gives 0.93.", "Transition: the isotropic Eliashberg equations give 5.3 K with an assumed repulsion of μ* = 0.13 at the phonons' root mean square energy, 6.2 K with 0.10 and 4.5 K with 0.16. McMillan's formula gives 5.1 K, and Allen and Dynes's 5.7 K.", "The anisotropic equations, which let the gap vary over the Fermi surface as it can in a clean crystal, and follow the density of states away from the Fermi level, give 5.5 K. At a quarter of that temperature, the middle 90% of the states at the Fermi level have gaps of 0.86 to 1.15 meV, a spread of 29% of their mean.", "The coupling makes the electrons 1 + λ = 2.32 times as heavy, and with that their heat capacity over the temperature is γ = 13.19 mJ/(mol K²) per formula unit. The bands alone give a plasma energy of E = 5.7 eV and a Fermi speed of v = 0.81 × 10⁶ m/s, in the mean over directions. Without defects, the London penetration depth is then ħc√(1 + λ)/E = 53 nm. Mitrović's fit gives a superconducting gap of Δ = 0.958 meV for the isotropic transition, and so a coherence length of ħv/(πΔ(1 + λ)) = 76.2 nm.", "With an eighth of the points on the mesh for the Fermi surface, λ comes out 1% higher, and the transition within 0.1 K. The full mesh's density of states is within 3% of the converged one. These numbers are from the run at 17, 35 and 105 Å. At q = (0.5, 0, 0.5) in the reciprocal axes of the cell that is given, where a distortion would double the primitive cell, the phonons are merely interpolated, so an instability there could be missed. The usual correction of the interpolated phonons, from a finer mesh of k-points, couldn't be had, so they are interpolated plainly, which can put λ a fifth or more off.", "Its λ is over 1.3, and one so large is often overstated. In our test, three compounds with one got about two to three times the λ that measurements give.", "The remaining notes are on the crystal's structure and ground state.", "Another structure of this formula, one from the Materials Project in space group Ccce, lies 48 meV per atom below the crystal."], "on_the_method": {"known_error": "In our tests on 11 heavy superconductors it gave 0.4 to 3.4 times the measured transition temperatures, and typically 0.8 times. Those runs had passed the checks that this one failed."}}, "run_times": {"this_property": ["PBEsol single point, 2 runs (10 atoms): 4 s (32 k-points) and 14 s (432 k-points) on 4 vCPUs (AMD EPYC).", "PBEsol relaxation (10 atoms, 144 k-points, 7 steps): 17 s on 4 vCPUs (AMD EPYC).", "PBEsol+SOC DFPT electron–phonon coupling with its ground state, Boltzmann resistivity and Eliashberg equations, 2 runs (10 atoms): 5.9 h (243 k-points, 9-point q-mesh, 4,608-point fine k- and q-mesh) and 14 h (128 k-points, 16-point q-mesh, 3,456-point fine k- and q-mesh) on 60 vCPUs (Intel Xeon).", "Together these used 1191 vCPU-hours."]}}